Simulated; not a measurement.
{"formula": "Ba2YScTe5", "space_group": "Cmc2_1", "property": "band gap", "method": {"name": "HSE06, without phonons or spin–orbit coupling, but for the values that name the coupling", "program": "dft", "known_error": "In our tests on 150 semiconductors to which it gave 1 to 4 eV, HSE06 missed the measured gap by 0.3 eV on average, and was up to about 1 eV too narrow in ionic ones."}, "notes": ["The change that spin–orbit coupling makes to the gap is from HSE06 made self-consistent with it.", "In our tests on 16 gaps under 4 eV, HSE06 with the coupling was 0.2 eV narrower than measured on average, and it can be 1 eV narrower in an ionic crystal.", "Coordinates of k are in the reciprocal axes of the conventional cell."], "structure": {"cell": {"a": 4.62, "b": 19.038, "c": 14.578}, "sites": [["Ba", "4a", 0, 0.1072, 0], ["Ba", "4a", 0, 0.1426, 0.379], ["Y", "4a", 0, 0.2112, 0.6706], ["Sc", "4a", 0, 0.472, 0.2385], ["Te", "4a", 0, 0.0517, 0.6336], ["Te", "4a", 0, 0.283, 0.031], ["Te", "4a", 0, 0.3226, 0.3101], ["Te", "4a", 0, 0.3726, 0.6889], ["Te", "4a", 0, 0.488, 0.9198]], "relaxed_in": "r²SCAN+rVV10", "starting_structure": "a calculated one from the Alexandria database"}, "values": {"band_gap_eV": 1.57, "gap_type": "indirect", "valence_top_at": "Γ", "conduction_bottom_at": "zone-boundary point k = (0, 1, 0)", "least_direct_gap_eV": 1.83, "least_direct_gap_at": "Γ", "band_gap_with_spin_orbit_eV": 1.39, "least_direct_gap_with_spin_orbit_eV": 1.64}, "ground_state": {"method": "r²SCAN+rVV10", "program": "dft", "energy_above_hull_meV_per_atom": 44, "band_gap_eV": 1.23, "band_gap_with_spin_orbit_eV": 1.07, "magnetic_order": "none"}, "run_times": {"this_property": ["HSE06 single point with band energies (18 atoms, 24 k-points, bands at 4 k-points): 46 s on 32 vCPUs (AMD EPYC).", "HSE06 single point with band energies (18 atoms, 10 k-points, bands at 1 k-point): 21 s on 16 vCPUs (AMD EPYC).", "HSE06+SOC single point with band energies (18 atoms, 10 k-points, bands at 1 k-point): 1.8 min on 32 vCPUs (AMD EPYC).", "Together these used 87 vCPU-minutes."]}}